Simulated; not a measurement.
{"series": "Core levels after a step on bare Cu(111): HY dissociates at a bond to H", "what_changes": "the molecule HY", "about": "These values are gathered from the members' own records, and the series may have further members that aren't given here. A pair of members is compared in the methods that have both. The methods disagree on it if two put it in opposite orders, each by more than any stated margin, and it's otherwise too close to tell if one is within that margin. Signs are counted likewise. A percentage is null where the mean size is within the margin. Agreement between methods doesn't show that they're right.", "quantities": [{"quantity": "C 1s binding energy from the Fermi level, in eV", "methods_and_checks": ["Plane-wave PAW DFT in VASP 6.6.1, as the difference of total energies with and without a core hole, corrected on a surface for the hole's periodic images. Each functional takes the same structure, which r²SCAN+rVV10 in our DFT code relaxed, mostly from a learned potential's proposal. Each element's binding energies are tied to one measured line, so the functionals' agreement on their size shows little, and it's their changes between members that test them. The runs have a frozen core, and on our test molecules r²SCAN's 2p shifts of Al, Si, P and S were on average 6 to 7% larger than all-electron PySCF's, by up to 0.6 eV, and some metals' were off by as large a share or more. A small shift whose initial- and final-state parts nearly cancel can be off by a larger one. A member with unlike atoms of an element gives the sort that its note names. Unless the quantity names an element, that atom can be of another element from one member to the next, as the one that binds comes first. Outside metals each face has its own zero, its vacuum level, so a change of binding energy between faces includes that of their potentials, and spectra wouldn't show it as it stands. Members can differ in their site and coverage, and their own records have the known errors."], "members": [{"member": "EtSH", "note": "1s of C in C2H5S, bonded to 2 H, C and S; its sort is unchecked against measurements", "r²SCAN": 284.6, "RPBE": 284.59, "PBEsol": 284.58}, {"member": "aniline", "note": "1s of C in C6H6N, bonded to H and 2 C, and to Cu of the surface; its sort is unchecked against measurements", "r²SCAN": 284.27, "RPBE": 284.25, "PBEsol": 284.29}], "agreement": {"margin": 0.1, "all methods": {"on_each_member's_sign": {"agree": 2, "disagree": 0}, "on_each_pair's_order": {"agree": 1, "disagree": 0}}, "RPBE against r²SCAN": {"on_each_member's_sign": {"agree": 2, "disagree": 0}, "on_each_pair's_order": {"agree": 1, "disagree": 0}, "mean_difference": -0.015, "mean_absolute_difference_as_percent_of_the_mean_size": 0.0, "mean_absolute_difference_in_changes_between_members_as_percent_of_their_mean_size": 3.0}, "PBEsol against r²SCAN": {"on_each_member's_sign": {"agree": 2, "disagree": 0}, "on_each_pair's_order": {"agree": 1, "disagree": 0}, "mean_difference": 0.0, "mean_absolute_difference_as_percent_of_the_mean_size": 0.0, "mean_absolute_difference_in_changes_between_members_as_percent_of_their_mean_size": 12.1}}}, {"quantity": "shift from the substrate's own line, of a surface atom that the species has changed, in eV", "methods_and_checks": ["Plane-wave PAW DFT in VASP 6.6.1, as the difference of total energies with and without a core hole, corrected on a surface for the hole's periodic images. Each functional takes the same structure, which r²SCAN+rVV10 in our DFT code relaxed, mostly from a learned potential's proposal. Each element's binding energies are tied to one measured line, so the functionals' agreement on their size shows little, and it's their changes between members that test them. The runs have a frozen core, and on our test molecules r²SCAN's 2p shifts of Al, Si, P and S were on average 6 to 7% larger than all-electron PySCF's, by up to 0.6 eV, and some metals' were off by as large a share or more. A small shift whose initial- and final-state parts nearly cancel can be off by a larger one. A member with unlike atoms of an element gives the sort that its note names. Unless the quantity names an element, that atom can be of another element from one member to the next, as the one that binds comes first. Outside metals each face has its own zero, its vacuum level, so a change of binding energy between faces includes that of their potentials, and spectra wouldn't show it as it stands. Members can differ in their site and coverage, and their own records have the known errors."], "members": [{"member": "EtSH", "note": "2p3/2 of surface Cu bonded to 9 Cu, and to S of the species; its sort is unchecked against measurements", "r²SCAN": -0.08, "RPBE": -0.07, "PBEsol": -0.07}, {"member": "H₂", "note": "2p3/2 of surface Cu bonded to 2 H and 9 Cu", "r²SCAN": 0.06, "RPBE": 0.07, "PBEsol": 0.09}, {"member": "H₂O", "note": "2p3/2 of surface Cu bonded to 9 Cu, and to O of the species", "r²SCAN": -0.42, "RPBE": -0.42, "PBEsol": -0.41}, {"member": "NH₃", "note": "2p3/2 of surface Cu bonded to 9 Cu, and to N of the species", "r²SCAN": -0.32, "RPBE": -0.3, "PBEsol": -0.29}, {"member": "N₂H₄", "note": "2p3/2 of surface Cu bonded to 9 Cu, and to N of the species", "r²SCAN": -0.26, "RPBE": -0.26, "PBEsol": -0.24}, {"member": "aniline", "note": "2p3/2 of surface Cu bonded to 9 Cu, and to N of the species; its sort is unchecked against measurements", "r²SCAN": -0.36, "RPBE": -0.35, "PBEsol": -0.34}], "agreement": {"margin": 0.1, "all methods": {"on_each_member's_sign": {"agree": 4, "disagree": 0, "too_close_to_tell": 2}, "on_each_pair's_order": {"agree": 10, "disagree": 0, "too_close_to_tell": 5}}, "RPBE against r²SCAN": {"on_each_member's_sign": {"agree": 4, "disagree": 0, "too_close_to_tell": 2}, "on_each_pair's_order": {"agree": 10, "disagree": 0, "too_close_to_tell": 5}, "mean_difference": 0.00833, "mean_absolute_difference_as_percent_of_the_mean_size": 3.3, "mean_absolute_difference_in_changes_between_members_as_percent_of_their_mean_size": 3.9}, "PBEsol against r²SCAN": {"on_each_member's_sign": {"agree": 4, "disagree": 0, "too_close_to_tell": 2}, "on_each_pair's_order": {"agree": 10, "disagree": 0, "too_close_to_tell": 5}, "mean_difference": 0.02, "mean_absolute_difference_as_percent_of_the_mean_size": 8.0, "mean_absolute_difference_in_changes_between_members_as_percent_of_their_mean_size": 4.8}}}, {"quantity": "N 1s binding energy from the Fermi level, in eV", "methods_and_checks": ["Plane-wave PAW DFT in VASP 6.6.1, as the difference of total energies with and without a core hole, corrected on a surface for the hole's periodic images. Each functional takes the same structure, which r²SCAN+rVV10 in our DFT code relaxed, mostly from a learned potential's proposal. Each element's binding energies are tied to one measured line, so the functionals' agreement on their size shows little, and it's their changes between members that test them. The runs have a frozen core, and on our test molecules r²SCAN's 2p shifts of Al, Si, P and S were on average 6 to 7% larger than all-electron PySCF's, by up to 0.6 eV, and some metals' were off by as large a share or more. A small shift whose initial- and final-state parts nearly cancel can be off by a larger one. A member with unlike atoms of an element gives the sort that its note names. Unless the quantity names an element, that atom can be of another element from one member to the next, as the one that binds comes first. Outside metals each face has its own zero, its vacuum level, so a change of binding energy between faces includes that of their potentials, and spectra wouldn't show it as it stands. Members can differ in their site and coverage, and their own records have the known errors."], "members": [{"member": "NH₃", "note": "1s of N in NH2, bonded to 2 H, and to 2 Cu of the surface", "r²SCAN": 397.51, "RPBE": 397.58, "PBEsol": 397.65}, {"member": "N₂H₄", "note": "1s of N in H3N2, bonded to H and N, and to 2 Cu of the surface", "r²SCAN": 398.59, "RPBE": 398.64, "PBEsol": 398.77}, {"member": "aniline", "note": "1s of N in C6H6N, bonded to H and C, and to 2 Cu of the surface; its sort is unchecked against measurements", "r²SCAN": 397.85, "RPBE": 397.88, "PBEsol": 397.98}], "agreement": {"margin": 0.1, "all methods": {"on_each_member's_sign": {"agree": 3, "disagree": 0}, "on_each_pair's_order": {"agree": 3, "disagree": 0}}, "RPBE against r²SCAN": {"on_each_member's_sign": {"agree": 3, "disagree": 0}, "on_each_pair's_order": {"agree": 3, "disagree": 0}, "mean_difference": 0.05, "mean_absolute_difference_as_percent_of_the_mean_size": 0.0, "mean_absolute_difference_in_changes_between_members_as_percent_of_their_mean_size": 3.7}, "PBEsol against r²SCAN": {"on_each_member's_sign": {"agree": 3, "disagree": 0}, "on_each_pair's_order": {"agree": 3, "disagree": 0}, "mean_difference": 0.15, "mean_absolute_difference_as_percent_of_the_mean_size": 0.0, "mean_absolute_difference_in_changes_between_members_as_percent_of_their_mean_size": 4.6}}}]}